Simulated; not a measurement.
{"formula": "MgGa2S4", "space_group": "C2/c", "property": "elastic stiffness", "method": {"name": "r²SCAN, from the stresses under strains of about 1% with the atoms relaxed, at 0 K", "program": "our DFT code", "known_error": "In our tests of r²SCAN on semiconductors and insulators without moments, the bulk modulus was typically 6% from the measured one (167 crystals), and the shear modulus 4%, mostly too high (57)."}, "notes": ["The constants are the independent ones, in Voigt's notation, with x along a and y in the plane of a and b.", "The first three moduli are a polycrystal's, as Hill's means of Reuss's and Voigt's bounds, and they give the sound speeds and the Debye temperature. The hydrostatic bulk modulus is a single crystal's, in the limit of zero pressure. The minimum conductivity is Cahill's estimate of what vibrations alone would carry in the same solid fully disordered, at high temperature, and isn't the crystal's.", "An elastically stable crystal can still have unstable vibrations.", "The remaining notes are on the crystal's structure and ground state.", "The gap in r²SCAN is typically 20 to 30% too narrow, by our tests."], "caution": "The crystal's structure or ground state is in some doubt; see the notes after the results.", "structure": {"cell": {"a": 12.861, "b": 22.63, "c": 6.411, "beta": 108.52}, "sites": [["Mg", "4e", 0, 0.044, 0.25], ["Mg", "4e", 0, 0.2188, 0.25], ["Mg", "4e", 0, 0.8699, 0.25], ["Ga", "8f", 0.1859, 0.2996, 0.8546], ["Ga", "8f", 0.2107, 0.3748, 0.3838], ["Ga", "8f", 0.215, 0.4597, 0.8849], ["S", "8f", 0.1061, 0.0442, 0.9802], ["S", "8f", 0.1078, 0.1325, 0.4803], ["S", "8f", 0.117, 0.3025, 0.4894], ["S", "8f", 0.1281, 0.217, 0.9959], ["S", "8f", 0.13, 0.3821, 0.0029], ["S", "8f", 0.1384, 0.4594, 0.5022]], "relaxed_in": "r²SCAN", "starting_structure": "a calculated one from the Materials Project"}, "values": {"bulk_modulus_GPa": 46.3, "shear_modulus_GPa": 28.7, "young_modulus_GPa": 71.4, "poisson_ratio": 0.24, "elastically_stable": true, "elastic_constants_GPa": {"C11": 63.6, "C12": 26.0, "C13": 17.9, "C22": 105, "C23": 34.9, "C33": 116, "C44": 33.3, "C55": 21.4, "C66": 29.5, "C15": -0.4, "C25": -11.1, "C35": -11.5, "C46": -9.8}, "density_g_per_cm3": 3.29, "hydrostatic_bulk_modulus_GPa": 43.5, "bulk_modulus_bounds_GPa": [43.5, 49.2], "shear_modulus_bounds_GPa": [26.8, 30.6], "universal_anisotropy_index": 0.83, "bulk_over_shear_modulus": 1.61, "young_moduli_along_x_y_z_GPa": [55.9, 84.1, 100], "linear_compressibilities_along_x_y_z_per_TPa": [12.0, 5.3, 5.76], "longitudinal_sound_speed_km_per_s": 5.07, "transverse_sound_speed_km_per_s": 2.95, "mean_sound_speed_km_per_s": 3.28, "debye_temperature_K": 353, "minimum_lattice_thermal_conductivity_W_per_m_K": 0.8}, "ground_state": {"method": "r²SCAN", "program": "our DFT code", "energy_above_hull_meV_per_atom": 0, "magnetic_order": "none"}, "notes_on_the_results": {"notes": ["The remaining notes are on the crystal's structure and ground state.", "Only estimates put some other structures of this formula higher, so one may still be lower. They rest partly on a stored DFT result in ABINIT's r²SCAN, shifted by a fit to the scale of our DFT code's r²SCAN, and partly on a structure that a learned potential relaxed, and DFT didn't."]}, "run_times": {"this_property": ["Our DFT code, r²SCAN relaxation in a fixed cell for the elastic constants, 9 runs (42 atoms, 24 k-points): from 23 s (4 steps) to 54 s (5 steps) on 16 vCPUs (AMD EPYC), summing to 6.0 min."]}}